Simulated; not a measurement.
{"formula": "Mg2CrN3", "space_group": "Cmc2_1", "property": "magnetic ordering temperature, exchange couplings and magnons", "method": {"name": "r²SCAN fit to collinear orders' energies, with a classical Monte Carlo", "program": "The DFT code and UppASD 6.0.2", "known_error": "On insulators in our tests, it came within a quarter of the measured ordering temperature for 8 of 17, and was mostly too high."}, "notes": ["The Curie–Weiss temperature is much rougher than an ordering temperature, and can have the wrong sign where couplings compete.", "A coupling's neighbours are the number of such pairs that an atom of its first site has, on average.", "With the same couplings, quantum spins S would have mean-field and Curie–Weiss temperatures (S + 1)/S times as large as these classical ones.", "For Cr, Mn, Fe and Ni, r²SCAN's couplings are about 1.2 to 2.2 times too strong (judging by Alaei et al., arXiv:2504.15764). Classical spins order too low, which partly hides that in the temperature.", "The remaining notes are on the crystal's structure and ground state.", "r²SCAN can choose the wrong magnetic order, or give one to a crystal that really has none."], "caution": "The crystal's structure or ground state is in some doubt; see the notes after the results.", "values": {"curie_temperature_K": 119, "mean_field_temperature_K": 250, "curie_weiss_temperature_K": 250, "model_keeps_the_order": true, "magnon_bandwidth_meV": 235, "spin_wave_stiffness_meV_Å2": 187, "exchange_stiffness_pJ_per_m": 1.1, "mean_spins_with_what_they_induce_μB": {"Cr": 1.0}, "chief_couplings": [{"pair": "Cr–Cr", "distance_Å": 3.14, "neighbours": 2, "J_meV": 25.8}, {"pair": "Cr–Cr", "distance_Å": 4.52, "neighbours": 2, "J_meV": 0.21}, {"pair": "Cr–Cr", "distance_Å": 4.83, "neighbours": 2, "J_meV": 2.3}, {"pair": "Cr–Cr", "distance_Å": 5.62, "neighbours": 4, "J_meV": 1.7}, {"pair": "Cr–Cr", "distance_Å": 5.78, "neighbours": 4, "J_meV": 0.31}]}, "structure": {"cell": {"a": 9.978, "b": 5.821, "c": 4.83}, "sites": [["Mg", "8b", 0.1625, 0.17, 0], ["Cr", "4a", 0, 0.3279, 0.4841], ["N", "4a", 0, 0.3716, 0.1079], ["N", "8b", 0.1492, 0.1844, 0.555]], "relaxed_in": "r²SCAN", "starting_structure": "a calculated one from the Materials Project"}, "ground_state": {"method": "r²SCAN", "program": "dft", "energy_above_hull_meV_per_atom": 26, "magnetic_order": "ferromagnetic"}, "notes_on_the_results": {"notes": ["The couplings are from the energies of collinear orders, with the relaxed crystal held. 15 runs were made, in cells of up to 24 atoms, of which 1 is left out, for moments that changed their sizes or directions. The k-meshes have 72 to 120 points.", "They are fitted to E = −Σ J e·e over pairs of unit vectors, so a positive J favours parallel spins. There are 6 couplings, out to 5.8 Å, which take in those of longer bonds. Of the couplings, 1 is too small to tell from none, and taken as none. The fit misses the energies by 0.21 meV per spin, where those energies span 59 meV per spin.", "All of one atom's couplings add up to: Cr +64.6 meV.", "In the model this order is stable against every small turn, so no spiral, canting or other order lies lower.", "The magnons are from linear spin-wave theory without anisotropy. Their stiffness is the geometric mean of three principal values that run from 73 to 450 meV Å².", "The remaining notes are on the crystal's structure and ground state.", "Calculated moments can open a gap as narrow as this crystal's in one that is really a metal, as r²SCAN's do in TaSe₂, though a real gap may also be wider."]}, "run_times": {"this_property": ["r²SCAN single point, 3 runs (12 atoms, 120 k-points, spin-polarised): 23 to 24 s each on 4 vCPUs (AMD EPYC), summing to 71 s.", "r²SCAN single point, 15 runs (24 atoms, spin-polarised): from 11 s to 26 s (both of those: 72 k-points) on 16 vCPUs (AMD EPYC), summing to 4.0 min.", "UppASD, classical Heisenberg Monte Carlo temperature scan with the model's ground state and spin waves (2 spins and 14 couplings per cell, supercells of some thousands of spins): 14 s on 16 vCPUs (Intel Xeon).", "Together these used 72 vCPU-minutes."]}}